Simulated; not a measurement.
{"formula": "Si3N4", "space_group": "Fd-3m", "property": "self-trapping of a carrier as a small polaron", "of": {"carrier": "electron"}, "method": {"name": "r²SCAN supercell at one k-point, searched from several distortions in PBEsol, with the carrier's self-interaction avoided by taking its energy from an orbital of the distorted, neutral cell and its forces from a run with a twentieth of it", "program": "VASP 6.6.1, with our DFT code for the permittivities", "known_error": "In 34 cases in oxides and halides, of which only three were free holes, it agreed with measurement on whether a carrier traps itself."}, "notes": ["A starting distortion around a single atom was calculated for Si, and for no other element.", "The remaining notes are on the crystal's structure and ground state.", "The gap in r²SCAN is typically 20 to 30% too narrow, by our tests."], "values": {"trapping_energy_eV": 0.0}, "structure": {"origin_choice": 2, "cell": {"a": 7.73}, "sites": [["Si", "8a", 0.125, 0.125, 0.125], ["Si", "16d", 0.5, 0.5, 0.5], ["N", "32e", 0.2574, 0.2574, 0.2574]], "relaxed_in": "r²SCAN", "starting_structure": "a calculated one from the Open Quantum Materials Database"}, "ground_state": {"method": "r²SCAN", "program": "our DFT code", "energy_above_hull_meV_per_atom": 161, "magnetic_order": "none"}, "notes_on_the_results": {"notes": ["The supercell has 84 atoms, and its images lie 9.5 Å apart. In that cell, at one mean-value k-point, away from Γ, VASP relaxed three starting distortions with PBEsol, in which none bound the electron, and then the likeliest of them with r²SCAN. In r²SCAN, at that k-point, the undistorted cell's lowest empty orbital is 74% on Si and 26% on N, counting only what lies within spheres about the atoms, which would miss much of it if it is s-like.", "No self-trapped electron was found. From the likeliest starting structure it spread too far to count as localised in both functionals, even when the forces that it exerts on the atoms were artificially increased. So the trapping energy is given as 0. A large polaron, wider than the cell, isn't ruled out.", "The remaining notes are on the crystal's structure and ground state.", "The crystal lies 161 meV per atom above another structure of this formula, a measured one (COD 2102550) in space group P6_3/m."]}, "run_times": {"this_property": ["Our DFT code, r²SCAN single point (14 atoms, 5×5×5 k-mesh): 6 s on 4 vCPUs (AMD EPYC).", "Our DFT code, r²SCAN DFPT Γ-point phonons, permittivity and Born charges with their ground state (14 atoms, 5×5×5 k-mesh, further k-points of its own for the field's response): 12 s on 16 vCPUs (AMD EPYC).", "pydefect, finite-size charge corrections: 3 s on 4 vCPUs (AMD EPYC)."]}}